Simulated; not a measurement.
{"formula": "Gd3YO6", "space_group": "R-3", "property": "Raman spectrum", "method": {"name": "harmonic modes at Γ, from force constants by displacements in r²SCAN, and Raman tensors by perturbation theory in PBEsol, with Placzek's formula for a powder's areas at 532 nm and 300 K, off resonance", "program": "The DFT code, with our own scripts for the modes, their symmetries and their areas", "known_error": "In our tests on 11 magnets with a gap, ten of them with a U, half of 62 measured Raman lines were met within 1.2%, and nine in ten within 3.8%."}, "notes": ["Strongest means of largest area. Widths aren't calculated, and a narrow line may stand taller.", "At third order the DFT code takes a magnet only in a GGA without a U, whose gap is usually far too narrow, and the response may then be several times too large. So the lines' areas, the permittivity and any longitudinal frequency are unsettled, and nothing that rests on them counts as a value.", "Only a few kinds of bond are examined in naming a mode's motion, so it may also stretch others.", "Scattering by magnons is left out.", "The remaining notes are on the crystal's structure and ground state.", "The gap in r²SCAN is typically 20 to 30% too narrow, by our tests.", "r²SCAN can choose the wrong magnetic order, or give one to a crystal that really has none."], "caution": "Some of these results are doubtful; see the notes after them.", "structure": {"cell": {"a": 9.727, "c": 11.405}, "sites": [["Gd", "18f", 0.0386, 0.2658, 0.2096], ["Y", "3a", 0, 0, 0], ["Y", "3b", 0, 0, 0.5], ["O", "18f", 0.0279, 0.1868, 0.8719], ["O", "18f", 0.0269, 0.2168, 0.4036]], "relaxed_in": "r²SCAN", "starting_structure": "a calculated one from the Materials Project"}, "values": {"lines_allowed_by_symmetry": 18, "strongest_line_cm-1": null, "strongest_line_percent_of_area": null, "strongest_line_efficiency_1e-9_per_cm_per_sr": null, "total_efficiency_1e-9_per_cm_per_sr": null, "lines": [{"frequency_cm-1": 112, "symmetry": "Ag", "area_percent_of_strongest": null, "kinetic_energy_and_motion": "Gd 98%"}, {"frequency_cm-1": 126, "symmetry": "Eg", "area_percent_of_strongest": null, "kinetic_energy_and_motion": "Gd 98%"}, {"frequency_cm-1": 132, "symmetry": "Ag", "area_percent_of_strongest": null, "kinetic_energy_and_motion": "Gd 100%"}, {"frequency_cm-1": 150, "symmetry": "Eg", "area_percent_of_strongest": null, "kinetic_energy_and_motion": "Gd 97%"}, {"frequency_cm-1": 180, "symmetry": "Ag", "area_percent_of_strongest": null, "kinetic_energy_and_motion": "Gd 97%"}, {"frequency_cm-1": 196, "symmetry": "Eg", "area_percent_of_strongest": null, "kinetic_energy_and_motion": "Gd 96%"}, {"frequency_cm-1": 268, "symmetry": "Eg", "area_percent_of_strongest": null, "kinetic_energy_and_motion": "O 96%"}, {"frequency_cm-1": 280, "symmetry": "Ag", "area_percent_of_strongest": null, "kinetic_energy_and_motion": "O 100%; stretches Gd–O"}, {"frequency_cm-1": 329, "symmetry": "Eg", "area_percent_of_strongest": null, "kinetic_energy_and_motion": "O 98%; stretches Gd–O"}, {"frequency_cm-1": 342, "symmetry": "Ag", "area_percent_of_strongest": null, "kinetic_energy_and_motion": "O 99%; stretches Gd–O"}, {"frequency_cm-1": 347, "symmetry": "Eg", "area_percent_of_strongest": null, "kinetic_energy_and_motion": "O 99%; stretches Gd–O"}, {"frequency_cm-1": 352, "symmetry": "Ag", "area_percent_of_strongest": null, "kinetic_energy_and_motion": "O 98%; stretches Gd–O"}, {"frequency_cm-1": 380, "symmetry": "Ag", "area_percent_of_strongest": null, "kinetic_energy_and_motion": "O 100%; stretches Gd–O"}, {"frequency_cm-1": 418, "symmetry": "Eg", "area_percent_of_strongest": null, "kinetic_energy_and_motion": "O 99%; stretches Gd–O"}, {"frequency_cm-1": 469, "symmetry": "Eg", "area_percent_of_strongest": null, "kinetic_energy_and_motion": "O 100%; stretches Gd–O and Y–O"}, {"frequency_cm-1": 553, "symmetry": "Eg", "area_percent_of_strongest": null, "kinetic_energy_and_motion": "O 99%; stretches Gd–O"}, {"frequency_cm-1": 570, "symmetry": "Ag", "area_percent_of_strongest": null, "kinetic_energy_and_motion": "O 99%; stretches Y–O and Gd–O"}, {"frequency_cm-1": 605, "symmetry": "Ag", "area_percent_of_strongest": null, "kinetic_energy_and_motion": "O 99%; stretches Y–O and Gd–O"}], "optical_modes_by_where_symmetry_allows_them": {"Raman": "9Ag + 9Eg", "infrared": "10Au + 10Eu"}, "mean_electronic_permittivity_in_PBEsol": null}, "ground_state": {"method": "r²SCAN", "program": "dft", "energy_above_hull_meV_per_atom": 15, "magnetic_order": "antiferromagnetic"}, "notes_on_the_results": {"notes": ["By the unsettled areas, the line of largest area, at 268 cm⁻¹ and of symmetry Eg, has an efficiency of 96.7 × 10⁻⁹ per cm and steradian, and 17% of the area of all the lines. Together, they have 566 × 10⁻⁹ per cm and steradian.", "The line at 347 cm⁻¹ is 86% as strong as the strongest, so a small error could make them change places.", "For the three strongest lines by the unsettled areas, the sites with at least 15% of the kinetic energy are: O1 (87%) in the Eg line at 268 cm⁻¹; O2 (85%) in the Eg line at 347 cm⁻¹; O1 (66%) and O2 (33%) in the Eg line at 418 cm⁻¹. An element's sites are numbered in the structure's order.", "A separate calculation of its harmonic spectrum, by frozen waves, found no imaginary mode at its own wavevectors."]}, "run_times": {"this_property": ["r²SCAN finite-difference Γ-point phonons with their ground state (20 atoms, 32 k-points, spin-polarised): 7.6 min on 16 vCPUs (AMD EPYC).", "PBEsol single point (20 atoms, 32 k-points, spin-polarised): 18 s on 4 vCPUs (AMD EPYC).", "PBEsol single point (20 atoms, 128 k-points, spin-polarised): 15 s on 16 vCPUs (AMD EPYC).", "PBEsol DFPT Raman tensors and χ⁽²⁾ with their ground state (20 atoms, 3×3×3 k-mesh, 4×4×4 k-mesh for the field's response in a reduced basis, spin-polarised): 16 min on 16 vCPUs (AMD EPYC).", "PBEsol single point with band energies, 3 runs (20 atoms, 128 k-points, spin-polarised): from 21 s (bands at 30 k-points) to 31 s (bands at 55 k-points) on 16 vCPUs (AMD EPYC), summing to 79 s.", "Together these used 6.8 vCPU-hours."]}}